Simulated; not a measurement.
{"property": "hyperfine couplings of a paramagnetic defect, as ESR and ENDOR would see them", "host": "α-Al₂O₃", "formula": "Al2O3", "defect": "F on a site of O next to Mg on a site of Al", "symbol": "F_O–Mg_Al", "charge": 1, "spin_S": "1/2", "method": "Every coupling is calculated by DFT, and not measured, in the plane-wave PAW program VASP 6.6.1 (a patched build), with the tensors as in Szász, Hornos, Marsman and Gali (Phys. Rev. B 88, 075202). Each is under its method's name: the screened hybrid HSE06; DD-PBE0, an unscreened hybrid with a share of 1/ε∞ = 0.322 of exact exchange (with ε∞ from r²SCAN in our DFT code); the meta-GGA r²SCAN; or the GGA PBEsol. With less exact exchange a trapped carrier tends to spread further. The cell has 190 sites, on r²SCAN's lattice from our DFT code, with the Γ point alone, a cutoff of 405 eV and the PAW files Al_GW, F, Mg_pv and O. The starting structure and the spin came from an earlier search over sites, shapes and spins, in r²SCAN and HSE06 in our DFT code. HSE06 relaxed it at that spin, aiming at forces under 0.05 eV/Å. Each method was then made self-consistent at that one structure and spin, from HSE06's orbitals. The contact term includes VASP's perturbative term for the core's polarisation at F and O, which VASP finds with a GGA's potential in every method. It leaves out the frozen core's polarisation at Al and Mg. The calculation is scalar-relativistic, with no spin–orbit coupling, and so has no g shift and no orbital term. It has no vibrations either. Nuclear spins, moments and abundances are from EasySpin's table, after Stone (IAEA INDC(NDS)-0658 and 0650).", "lab_check": "For nuclei other than transition-metal guests' own, the method passed its check against 73 measured couplings of 45 centres: HSE06's median error in a coupling's size was 7%, with 65 within 30%. DD-PBE0's was 7%, r²SCAN's 10% and PBEsol's 19%. HSE06's median error in 16 measured quadrupole couplings' sizes was 8%, and 58 of 71 centres had the point group of their source's model. Signs weren't checked, and many of the measured values were read from abstracts or from others' tables. Another 8 measured centres have no finished calculation.", "known_error": "In tests in HSE06 on a few centres, the largest coupling of the atom with the most spin changed by up to 7% in a cell twice as large (5 centres, in SiC, AlN, Si₃N₄ and HfO₂), by up to 3% with a higher cutoff and finer grids (9 centres), and by under 1% when relaxed further (10). In the first two of those tests, weaker couplings changed by up to 11% and 6%. All of those were at the Γ point. For five more centres in smaller cells of InGaZnO₄, In₂O₃ and ZnO, three of them at a mean-value point, the higher cutoff and finer grids changed none by over 4%. In narrower gaps the spin reaches further, and the errors are larger: for Se⁺ in Si, in PBEsol, 512 sites on a mesh changed the nearest Si's coupling by about 20%, and a weaker one by over a factor of two. Each PAW file was tested on a few small radicals or free ions, against all-electron X2C in PySCF in the same functional, with the coupling's operator by our own code. Each isotope below has VASP's error in a for the worst test with s-like spin, and for the worst with pure p or d spin, whose a comes from polarisation alone, where there was such a test. Those errors are percentages of the all-electron HSE06 value, and a positive one lies on the side away from zero. With p or d spin, much of r²SCAN's and PBEsol's difference from HSE06 in a is this error in the core's treatment, so b and the atoms' spins compare the functionals more fairly. The field gradients weren't tested in that way. Quadrupole couplings of B, Zn, Ga, Ge and In may be somewhat off. Searching 61 defects again, with three times the random moves, found a lower state at 7 of their 183 stable charges (4%).", "definitions": "Couplings are for H = S·A·I, with the state's whole spin S, and include the sign of the isotope's magnetic moment. The isotropic part a is the contact term. The axial part b is half of the dipolar principal value of largest size, so an axial tensor has a + 2b along its axis and a − b across it. At g = 2, 28.0 MHz splits a line by 1 mT. Vzz is the electric field gradient's principal value of largest size, and η is |Vxx − Vyy|/|Vzz|. In the methods other than HSE06, b and Vzz are from the principal values whose axes lie nearest to HSE06's. An atom's spin is the net spin, in electrons, of all the space that is nearer to it than to any other atom, so a vacancy's is shared among its neighbours. The parts by angular momentum are those within its PAW sphere, which misses much of a diffuse orbital and can take in some of a neighbour's. Places are in Å from the defect's middle. They and the axes are in the Cartesian frame of the primitive cell below. A small v is a vacancy.", "notes": ["DD-PBE0 gathers the spin more tightly, and has a force of 0.3 eV/Å at this structure. In a host that screens so weakly HSE06 can still spread a hole too far.", "The quadrupole coupling of Al may be somewhat too small, through its PAW file."], "structure_in_HSE06": {"in_words": "One F lies on a 4-fold site of O, with 3 Al at 1.88 to 2.18 Å and 1 Mg at 1.93 Å. One Mg lies on a 6-fold site of Al, with 1 F at 1.93 Å and 5 O at 1.93 to 2.22 Å. Those two atoms are 1.93 Å apart.", "atoms_as_element_x_y_z_spin": ["F -0.43 0.75 -0.42 0.00", "Mg 0.43 -0.75 0.42 0.01", "Al 0.53 2.11 -1.30 0.00", "O -0.30 -2.34 -0.38 0.01", "O 2.20 -0.64 -0.36 0.02", "O -1.03 -0.72 1.84 0.00", "Al -2.00 0.65 -1.75 0.00", "O 1.21 0.51 1.86 0.02", "Al -2.02 0.62 1.06 0.00", "O 1.23 -2.17 1.94 0.70", "O -2.64 1.87 -0.36 0.00", "O -1.00 2.00 -2.52 0.00", "O -2.60 -0.60 -0.34 0.00"]}, "spin_on_all_atoms_by_element": {"HSE06": {"Al": -0.02, "F": 0.0, "Mg": 0.01, "O": 1.01}, "DD-PBE0": {"Al": -0.02, "F": 0.0, "Mg": 0.01, "O": 1.01}, "r²SCAN": {"Al": -0.02, "F": 0.0, "Mg": 0.0, "O": 1.01}, "PBEsol": {"Al": -0.01, "F": 0.0, "Mg": 0.0, "O": 1.0}}, "isotopes": {"²⁵Mg": {"I": "5/2", "γ/2π_MHz/T": -2.608, "Q_barn": 0.199, "natural_abundance_percent": 10.0, "tests_on_radicals": {"with s-like spin": {"all_electron_a_in_HSE06_MHz": -177, "VASP's_error_percent": {"HSE06": 0, "r²SCAN": -6, "PBEsol": 0}}, "VASP's_error_in_b_in_HSE06_percent": 1}}, "¹⁹F": {"I": "1/2", "γ/2π_MHz/T": 40.078, "natural_abundance_percent": 100.0, "tests_on_radicals": {"with s-like spin": {"all_electron_a_in_HSE06_MHz": 999, "VASP's_error_percent": {"HSE06": -1, "r²SCAN": 7, "PBEsol": 0}}, "with pure p spin": {"all_electron_a_in_HSE06_MHz": 153, "VASP's_error_percent": {"HSE06": 32, "r²SCAN": 205, "PBEsol": 59}}, "VASP's_error_in_b_in_HSE06_percent": 1}}, "¹⁷O": {"I": "5/2", "γ/2π_MHz/T": -5.774, "Q_barn": -0.0256, "natural_abundance_percent": 0.038, "tests_on_radicals": {"with s-like spin": {"all_electron_a_in_HSE06_MHz": -275, "VASP's_error_percent": {"HSE06": 3, "r²SCAN": 15, "PBEsol": 6}}, "with pure p spin": {"all_electron_a_in_HSE06_MHz": -58.8, "VASP's_error_percent": {"HSE06": 5, "r²SCAN": 69, "PBEsol": 19}}, "VASP's_error_in_b_in_HSE06_percent": 2}}, "²⁷Al": {"I": "5/2", "γ/2π_MHz/T": 11.103, "Q_barn": 0.1466, "natural_abundance_percent": 100.0, "tests_on_radicals": {"with s-like spin": {"all_electron_a_in_HSE06_MHz": 640, "VASP's_error_percent": {"HSE06": -1, "r²SCAN": -5, "PBEsol": 0}}, "with pure p spin": {"all_electron_a_in_HSE06_MHz": -118, "VASP's_error_percent": {"HSE06": 4, "r²SCAN": 11, "PBEsol": -4}}, "VASP's_error_in_b_in_HSE06_percent": 0}}}, "about_the_shells": "No symmetry was imposed on the runs. The approximate point group has those of the crystal's operations that keep the nearby atoms within 0.07 Å (0.2 Å in a flexible network, if its bonds match), and the main spins and their couplings within 15%, in HSE06 or on a mesh if one was run. Spins and tensors are averaged over it, since the supercell and its k-point often have less symmetry than the defect. Where they split like nuclei by more than that, the group found is too low. A shell is the nuclei of one element that lie about as far from the defect's middle and whose principal values match within about 5% of the largest, by symmetry or by chance. Its values are their mean, and its place, neighbours and axis are those of one of them. Only the defect's own atoms, those with the most spin and the most strongly coupled are given, and none that lies nearly as close to the defect's image in the next cell. The values are for one frozen structure, whose spin can be gathered on fewer atoms than ESR finds. A real centre that hops or tunnels between like distortions shows their average, and one on another of the host's sites may differ.", "approximate_point_group": "C1", "shells": [{"nucleus": "²⁵Mg", "count": 1, "role": "the defect's own", "place_Å": "0.43 -0.75 0.42", "from_the_nearest_atom_with_the_most_spin_Å": 2.22, "neighbours": "1 F at 1.93 Å and 5 O at 1.93 to 2.22 Å", "spin_on_each_atom": {"HSE06": 0.005, "DD-PBE0": 0.006, "r²SCAN": 0.004, "PBEsol": 0.004}, "spin_in_its_sphere_in_HSE06": {"s": -0.001, "d": 0.001}, "isotropic_a_MHz": {"HSE06": 2.48, "DD-PBE0": 2.44, "r²SCAN": 1.92, "PBEsol": 1.1}, "axial_b_MHz": {"HSE06": -0.55, "DD-PBE0": -0.61, "r²SCAN": -0.43, "PBEsol": -0.36}, "principal_values_in_HSE06_MHz": [3.04, 3.03, 1.38], "axis_of_b_in_HSE06": "0.33 -0.61 0.72", "quadrupole_coupling_eQVzz/h_MHz": {"HSE06": 16.7, "DD-PBE0": 17.2, "r²SCAN": 15.8, "PBEsol": 14.1}, "η_in_HSE06": 0.21}, {"nucleus": "¹⁹F", "count": 1, "role": "the defect's own", "place_Å": "-0.43 0.75 -0.42", "from_the_nearest_atom_with_the_most_spin_Å": 4.11, "neighbours": "2 Al at 1.88 to 2.06 Å and 1 Mg at 1.93 Å", "spin_on_each_atom": {"HSE06": 0.0, "DD-PBE0": 0.0, "r²SCAN": 0.0, "PBEsol": 0.0}, "isotropic_a_MHz": {"HSE06": -0.4, "DD-PBE0": -0.36, "r²SCAN": -0.67, "PBEsol": -0.85}, "core's_part_of_a_in_HSE06_MHz": 0.01, "axial_b_MHz": {"HSE06": 0.88, "DD-PBE0": 0.92, "r²SCAN": 0.77, "PBEsol": 0.77}, "principal_values_in_HSE06_MHz": [1.36, -1.29, -1.27], "axis_of_b_in_HSE06": "-0.43 0.69 -0.59"}, {"nucleus": "¹⁷O", "count": 1, "role": "the one with the most spin in HSE06", "place_Å": "1.23 -2.17 1.94", "neighbours": "3 Al at 1.88 to 2.08 Å and 1 Mg at 2.22 Å", "spin_on_each_atom": {"HSE06": 0.702, "DD-PBE0": 0.763, "r²SCAN": 0.56, "PBEsol": 0.443}, "spin_in_its_sphere_in_HSE06": {"s": 0.011, "p": 0.579}, "isotropic_a_MHz": {"HSE06": -49.9, "DD-PBE0": -56.8, "r²SCAN": -75.0, "PBEsol": -22.9}, "core's_part_of_a_in_HSE06_MHz": 92.0, "axial_b_MHz": {"HSE06": -110, "DD-PBE0": -118, "r²SCAN": -88.3, "PBEsol": -68.0}, "principal_values_in_HSE06_MHz": [-269, 59.8, 59.4], "axis_of_b_in_HSE06": "-0.21 -0.53 0.82", "quadrupole_coupling_eQVzz/h_MHz": {"HSE06": -12.0, "DD-PBE0": -13.3, "r²SCAN": -8.95, "PBEsol": -6.28}, "η_in_HSE06": 0.21}, {"nucleus": "¹⁷O", "count": 1, "place_Å": "2.09 -3.38 3.94", "from_the_nearest_atom_with_the_most_spin_Å": 2.49, "neighbours": "4 Al at 1.87 to 2.03 Å", "spin_on_each_atom": {"HSE06": 0.148, "DD-PBE0": 0.122, "r²SCAN": 0.161, "PBEsol": 0.152}, "spin_in_its_sphere_in_HSE06": {"s": 0.003, "p": 0.131}, "isotropic_a_MHz": {"HSE06": -17.0, "DD-PBE0": -17.9, "r²SCAN": -22.2, "PBEsol": -8.62}, "core's_part_of_a_in_HSE06_MHz": 21.3, "axial_b_MHz": {"HSE06": -25.6, "DD-PBE0": -21.7, "r²SCAN": -27.1, "PBEsol": -24.5}, "principal_values_in_HSE06_MHz": [-68.1, 8.58, 8.5], "axis_of_b_in_HSE06": "0.43 -0.45 0.78", "quadrupole_coupling_eQVzz/h_MHz": {"HSE06": -1.1, "DD-PBE0": -0.99, "r²SCAN": -1.23, "PBEsol": -1.19}, "η_in_HSE06": 0.84}, {"nucleus": "²⁷Al", "count": 1, "place_Å": "2.95 -2.13 2.70", "from_the_nearest_atom_with_the_most_spin_Å": 1.88, "neighbours": "6 O at 1.83 to 1.98 Å", "spin_on_each_atom": {"HSE06": -0.008, "DD-PBE0": -0.009, "r²SCAN": -0.007, "PBEsol": -0.004}, "spin_in_its_sphere_in_HSE06": {"s": -0.003, "p": -0.005, "d": -0.002}, "isotropic_a_MHz": {"HSE06": -22.0, "DD-PBE0": -22.7, "r²SCAN": -18.6, "PBEsol": -14.1}, "axial_b_MHz": {"HSE06": 0.9, "DD-PBE0": 1.03, "r²SCAN": 0.5, "PBEsol": 0.33}, "principal_values_in_HSE06_MHz": [-23.2, -22.7, -20.2], "axis_of_b_in_HSE06": "0.89 -0.06 0.46", "quadrupole_coupling_eQVzz/h_MHz": {"HSE06": -2.2, "DD-PBE0": -2.35, "r²SCAN": -2.02, "PBEsol": -2.24}, "η_in_HSE06": 0.23}, {"nucleus": "²⁷Al", "count": 1, "place_Å": "0.41 -3.59 0.89", "from_the_nearest_atom_with_the_most_spin_Å": 1.94, "neighbours": "6 O at 1.85 to 1.95 Å", "spin_on_each_atom": {"HSE06": -0.005, "DD-PBE0": -0.006, "r²SCAN": -0.005, "PBEsol": -0.003}, "spin_in_its_sphere_in_HSE06": {"s": -0.002, "p": -0.004, "d": -0.001}, "isotropic_a_MHz": {"HSE06": -14.8, "DD-PBE0": -15.4, "r²SCAN": -13.5, "PBEsol": -10.5}, "axial_b_MHz": {"HSE06": 0.95, "DD-PBE0": 1.05, "r²SCAN": 0.61, "PBEsol": 0.46}, "principal_values_in_HSE06_MHz": [-15.8, -15.7, -12.9], "axis_of_b_in_HSE06": "0.44 0.72 0.54", "quadrupole_coupling_eQVzz/h_MHz": {"HSE06": 4.21, "DD-PBE0": 4.54, "r²SCAN": 3.3, "PBEsol": 2.76}, "η_in_HSE06": 0.54}, {"nucleus": "¹⁷O", "count": 1, "place_Å": "-0.45 -2.11 3.94", "from_the_nearest_atom_with_the_most_spin_Å": 2.62, "neighbours": "4 Al at 1.86 to 2.01 Å", "spin_on_each_atom": {"HSE06": 0.031, "DD-PBE0": 0.028, "r²SCAN": 0.038, "PBEsol": 0.039}, "spin_in_its_sphere_in_HSE06": {"p": 0.029}, "isotropic_a_MHz": {"HSE06": -1.42, "DD-PBE0": -2.08, "r²SCAN": -3.21, "PBEsol": -0.51}, "core's_part_of_a_in_HSE06_MHz": 4.69, "axial_b_MHz": {"HSE06": -5.99, "DD-PBE0": -5.56, "r²SCAN": -6.94, "PBEsol": -6.58}, "principal_values_in_HSE06_MHz": [-13.4, 4.59, 4.53], "axis_of_b_in_HSE06": "-0.53 0.12 0.84", "quadrupole_coupling_eQVzz/h_MHz": {"HSE06": 2.27, "DD-PBE0": 2.29, "r²SCAN": 2.1, "PBEsol": 2.05}, "η_in_HSE06": 0.67}, {"nucleus": "²⁷Al", "count": 1, "place_Å": "0.44 -0.68 3.15", "from_the_nearest_atom_with_the_most_spin_Å": 2.08, "neighbours": "6 O at 1.82 to 2.08 Å", "spin_on_each_atom": {"HSE06": -0.005, "DD-PBE0": -0.005, "r²SCAN": -0.004, "PBEsol": -0.003}, "spin_in_its_sphere_in_HSE06": {"s": -0.001, "p": -0.002, "d": -0.001}, "isotropic_a_MHz": {"HSE06": -9.38, "DD-PBE0": -9.49, "r²SCAN": -8.42, "PBEsol": -7.0}, "axial_b_MHz": {"HSE06": 0.89, "DD-PBE0": 1.0, "r²SCAN": 0.59, "PBEsol": 0.43}, "principal_values_in_HSE06_MHz": [-10.5, -10.1, -7.6], "axis_of_b_in_HSE06": "-0.45 0.62 0.65", "quadrupole_coupling_eQVzz/h_MHz": {"HSE06": 4.0, "DD-PBE0": 4.19, "r²SCAN": 3.46, "PBEsol": 3.26}, "η_in_HSE06": 0.68}], "agreement_between_methods": {"about": "Each is against HSE06. The overlap is 1 − Σ|s − s′|/Σ(|s| + |s′|) over all atoms, and is 1 where their spins are the same. The counts and the mean are over the shells above that have a principal value of 5 MHz or more in HSE06, and the mean is of the changes' sizes, in the principal value whose axis lies nearest to that of HSE06's largest.", "DD-PBE0": {"overlap_of_the_atoms'_spins": 0.94, "shells_with_the_same_sign_of_a": "6 of 6", "same_strongest_shell": true, "mean_change_in_the_largest_principal_value_percent": 5}, "r²SCAN": {"overlap_of_the_atoms'_spins": 0.86, "shells_with_the_same_sign_of_a": "6 of 6", "same_strongest_shell": true, "mean_change_in_the_largest_principal_value_percent": 15}, "PBEsol": {"overlap_of_the_atoms'_spins": 0.75, "shells_with_the_same_sign_of_a": "6 of 6", "same_strongest_shell": true, "mean_change_in_the_largest_principal_value_percent": 26}}, "host_crystal": {"space_group": "R-3c", "primitive_cell_Å": ["-4.7596 0.0000 0.0000", "2.3798 -4.1219 0.0000", "-2.3798 1.3740 4.3321"], "supercell_matrix": [[-2, -3, -1], [0, 2, -1], [3, 0, -1]], "nearest_image_Å": 12.7}, "run_times": ["a rough start in PBEsol or PBEsol+U, an HSE06 relaxation, and the couplings in HSE06 and then in the three other methods, in VASP (190 atoms): 4,440 s on 16 vCPUs (AMD EPYC)."]}